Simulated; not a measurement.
{"formula": "Rb3Au3As2", "space_group": "R-3m", "property": "electric field gradients and quadrupole couplings", "method": {"name": "r²SCAN+rVV10", "program": "dft", "known_error": "These runs use's own PAW data, which differ from the ground state's."}, "notes": ["The gradients are for atoms at rest. Vzz is the tensor's principal value of largest size. A coupling is the size of eQVzz/h, for the isotope's tabulated quadrupole moment Q (Stone, IAEA, INDC(NDS)-0833, 2021). A site's number counts its element's sites in the structure's order.", "Spin–orbit coupling is left out, which can move the gradients at and beside Au. In our tests it moved some heavy elements' by next to nothing, and Bi's in Bi₂Se₃ by over half.", "The remaining notes are on the crystal's structure and ground state.", "The gap in r²SCAN+rVV10 is typically 20 to 30% too narrow, by our tests.", "With spin–orbit coupling a gap in r²SCAN+rVV10 is usually too narrow, so it needn't be nearer the real one than the gap without."], "structure": {"cell": {"a": 6.266, "c": 20.596}, "sites": [["Rb", "3a", 0, 0, 0], ["Rb", "6c", 0, 0, 0.4149], ["Au", "9d", 0.5, 0, 0.5], ["As", "6c", 0, 0, 0.2506]], "relaxed_in": "r²SCAN+rVV10", "starting_structure": "a calculated one, made by putting other elements into a structure from the Materials Project or the Crystallography Open Database and relaxing it with the learned potential PET-OMat"}, "values": {"sites": {"Rb1": {"Vzz_1e21_V_per_m2": -3.38, "asymmetry": 0.0, "isotope": "87Rb", "quadrupole_coupling_size_MHz": 10.9, "highest_NQR_line_MHz": 5.45}, "Rb2": {"Vzz_1e21_V_per_m2": 2.01, "asymmetry": 0.0, "isotope": "87Rb", "quadrupole_coupling_size_MHz": 6.47, "highest_NQR_line_MHz": 3.24}, "Au": {"Vzz_1e21_V_per_m2": -47.9, "asymmetry": 0.15, "Vzz_axis": "towards a neighbouring As", "isotope": "197Au", "quadrupole_coupling_size_MHz": 634, "highest_NQR_line_MHz": 318}, "As": {"Vzz_1e21_V_per_m2": -0.28, "asymmetry": 0.0, "isotope": "75As", "quadrupole_coupling_size_MHz": 2.12, "highest_NQR_line_MHz": 1.06}}}, "ground_state": {"method": "r²SCAN+rVV10", "program": "dft", "energy_above_hull_meV_per_atom": 0, "magnetic_order": "none"}, "notes_on_the_results": {"notes": ["By Löwdin's projections in the DFT code, Au's d orbitals hold 9.75 electrons, and dxy + dx²−y² − (dxz + dyz)/2 − dz² is +0.17, with z along the axis of Vzz. These counts move charge from anions to cations, so they compare only between sites with like neighbours, and to about 0.03 electron. A positive imbalance makes Vzz more positive, but uneven p orbitals, which aren't counted, often outweigh it.", "The gradient at Au is less sure than the known error says. Those of linear gold(I) were 11 to 38% too small, and those of square-planar gold(III) up to 1.9 mm/s off, most of all where the measured one is near zero."]}, "run_times": {"this_property": ["r²SCAN+rVV10 single point with electric field gradients (8 atoms, 196 k-points): 42 s on 4 vCPUs (Intel Xeon).", "r²SCAN+rVV10 single point (8 atoms, 196 k-points): 44 s on 4 vCPUs (Intel Xeon).", "Together these used 5.7 vCPU-minutes."]}}